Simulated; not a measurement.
{"formula": "ScHfSi2", "space_group": "Amm2", "property": "electric field gradients and quadrupole couplings", "method": {"name": "r²SCAN", "program": "dft", "known_error": "In our tests on 74 crystals, 83 quadrupole couplings of various elements lay typically 10% from the measured ones, and within 25% four times in five, though small ones can be far off."}, "notes": ["The gradients are for atoms at rest. Vzz is the tensor's principal value of largest size. A coupling is the size of eQVzz/h, for the isotope's tabulated quadrupole moment Q (Stone, IAEA, INDC(NDS)-0833, 2021). A site's number counts its element's sites in the structure's order.", "Spin–orbit coupling is left out, which can move the gradients at and beside Hf. In our tests it moved some heavy elements' by next to nothing, and Bi's in Bi₂Se₃ by over half."], "caution": "Some of these results are doubtful; see the notes after them.", "structure": {"cell": {"a": 3.701, "b": 3.821, "c": 9.835}, "sites": [["Sc", "2a", 0, 0, 0], ["Hf", "2b", 0.5, 0, 0.283], ["Si", "2a", 0, 0, 0.7245], ["Si", "2b", 0.5, 0, 0.5618]], "relaxed_in": "r²SCAN", "starting_structure": "a calculated one from the Materials Project"}, "values": {"sites": {"Sc": {"Vzz_1e21_V_per_m2": 0.41, "asymmetry": 0.12, "Vzz_axis": "along b", "isotope": "45Sc", "quadrupole_coupling_size_MHz": 2.19, "highest_NQR_line_MHz": 0.468}, "Hf": {"Vzz_1e21_V_per_m2": 3.25, "asymmetry": 0.62, "isotope": "177Hf", "quadrupole_coupling_size_MHz": 265, "highest_NQR_line_MHz": 54.4}, "Si1": {"Vzz_1e21_V_per_m2": -2.08, "asymmetry": 0.05}, "Si2": {"Vzz_1e21_V_per_m2": -1.85, "asymmetry": 0.54}}}, "ground_state": {"method": "r²SCAN", "program": "dft", "energy_above_hull_meV_per_atom": 16, "magnetic_order": "none"}, "notes_on_the_results": {"notes": ["At Hf, Si1 and Si2, a coarser mesh of k-points may change the gradient by up to a quarter, or by 0.04 × 10²¹ V/m² where it is small."]}, "run_times": {"this_property": ["r²SCAN single point with electric field gradients, 2 runs (4 atoms): 12 s (5,760 k-points) and 35 s (14,400 k-points) on 16 vCPUs (AMD EPYC)."]}}